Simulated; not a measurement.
{"series": "Metals through monolayer 1H-WS₂ with two neighbouring empty S columns", "what_changes": "the metal", "about": "These values are gathered from the members' own records, and the series may have further members that aren't given here. A pair of members is compared in the methods that have both. The methods disagree on it if two put it in opposite orders, each by more than any stated margin, and it's otherwise too close to tell if one is within that margin. Signs are counted likewise. A percentage is null where the mean size is within the margin. Agreement between methods doesn't show that they're right.", "quantities": [{"quantity": "the barrier for one neutral atom to pass through, from where it lands on the upper face (0 where it falls into the opening; a low one can hide a deep trap, as it leaves out the energy to get away), in eV", "methods_and_checks": ["Plane-wave PAW DFT in our DFT code, on a neutral, free-standing sheet. r²SCAN+rVV10 (in TaS₂ and NbS₂, rev-vdW-DF2) relaxed the minima and paths, which the learned potential PET-MAD-S 1.6 proposed, and the other functionals are single points at its structures. The barriers are unchecked, as we found no measured one for a metal's passage through a known opening. Against related measurements, mostly on supported sheets or bulk crystals, r²SCAN+rVV10 missed two of our marks. Taking a top under the free atom's energy plus 0.3 eV as passable, it gave 4 of 5 reported outcomes (3 of them inferred with DFT's help), but not the only one that was blocked, Au at bilayer silica. For K on graphene it gave a binding 46% (0.46 eV) stronger, and a height just over 7% lower, than those on graphite, against marks of 25% and 7%. It met our marks on 6 bond lengths in graphene's holes (1.2% off on average; 4 are EXAFS fits of N-doped carbon powders) and on adatoms' sites and magnetism (5 of 6 right, but not Co's site). The search can miss a lower path or minimum. A second one, with other random starts and twice the effort, moved 5 of 58 random cases' barriers by over 0.1 eV: one down by 0.4 eV (53%), and four up by 8 to 14%. Another learned potential led DFT to a barrier over 0.1 eV lower in 2 of 27 (by 4 to 5%), and to such a deeper minimum in 1 of 28 (by 7% of its binding). Cells about twice as large moved 10 barriers by 0.05 eV on average (1.5% of their mean, but 45% of the smallest), and their binding energies by up to 7%, though the cases that depend most on the k-mesh weren't among them. In 4 cases VASP, on the same structures, differed by up to 0.02 eV in the barrier (at most 8%) and up to 0.13 eV in the binding energy (29% of that one)."]}, {"quantity": "the atom's binding energy in the deepest minimum that was found at the opening with the sheet's atoms in their places, from the free atom (positive where it binds), in eV", "methods_and_checks": ["Plane-wave PAW DFT in our DFT code, on a neutral, free-standing sheet. r²SCAN+rVV10 (in TaS₂ and NbS₂, rev-vdW-DF2) relaxed the minima and paths, which the learned potential PET-MAD-S 1.6 proposed, and the other functionals are single points at its structures. The barriers are unchecked, as we found no measured one for a metal's passage through a known opening. Against related measurements, mostly on supported sheets or bulk crystals, r²SCAN+rVV10 missed two of our marks. Taking a top under the free atom's energy plus 0.3 eV as passable, it gave 4 of 5 reported outcomes (3 of them inferred with DFT's help), but not the only one that was blocked, Au at bilayer silica. For K on graphene it gave a binding 46% (0.46 eV) stronger, and a height just over 7% lower, than those on graphite, against marks of 25% and 7%. It met our marks on 6 bond lengths in graphene's holes (1.2% off on average; 4 are EXAFS fits of N-doped carbon powders) and on adatoms' sites and magnetism (5 of 6 right, but not Co's site). The search can miss a lower path or minimum. A second one, with other random starts and twice the effort, moved 5 of 58 random cases' barriers by over 0.1 eV: one down by 0.4 eV (53%), and four up by 8 to 14%. Another learned potential led DFT to a barrier over 0.1 eV lower in 2 of 27 (by 4 to 5%), and to such a deeper minimum in 1 of 28 (by 7% of its binding). Cells about twice as large moved 10 barriers by 0.05 eV on average (1.5% of their mean, but 45% of the smallest), and their binding energies by up to 7%, though the cases that depend most on the k-mesh weren't among them. In 4 cases VASP, on the same structures, differed by up to 0.02 eV in the barrier (at most 8%) and up to 0.13 eV in the binding energy (29% of that one)."], "members": [{"member": "Li", "note": "The top is a crossing of two electronic states, and not a smooth saddle. Other functionals would put that crossing elsewhere, so their single points there are probably too low.", "r²SCAN+rVV10": 2.77, "HSE06+rVV10": 2.89, "rev-vdW-DF2": 2.59, "RPBE": 2.33}, {"member": "Na", "r²SCAN+rVV10": 2.56, "HSE06+rVV10": 2.61, "rev-vdW-DF2": 2.25, "RPBE": 2.0}, {"member": "Al", "r²SCAN+rVV10": 2.94, "HSE06+rVV10": 3.13, "rev-vdW-DF2": 2.58, "RPBE": 2.08}, {"member": "K", "r²SCAN+rVV10": 3.03, "HSE06+rVV10": 3.07, "rev-vdW-DF2": 2.69, "RPBE": 2.32}, {"member": "Ca", "r²SCAN+rVV10": 4.05, "HSE06+rVV10": 3.95, "rev-vdW-DF2": 3.52, "RPBE": 2.95}, {"member": "Sc", "r²SCAN+rVV10": 5.08, "HSE06+rVV10": 5.01, "rev-vdW-DF2": 4.83, "RPBE": 4.13}, {"member": "Ti", "r²SCAN+rVV10": 5.11, "HSE06+rVV10": 5.04, "rev-vdW-DF2": 5.49, "RPBE": 4.7}, {"member": "V", "note": "In r²SCAN+rVV10 a minimum with an atom of the sheet out of its place lies 0.26 eV deeper.", "r²SCAN+rVV10": 4.09, "HSE06+rVV10": 3.76, "rev-vdW-DF2": 4.54, "RPBE": 3.71}, {"member": "Cr", "r²SCAN+rVV10": 2.89, "HSE06+rVV10": 2.94, "rev-vdW-DF2": 2.88, "RPBE": 2.28}, {"member": "Mn", "r²SCAN+rVV10": 3.21, "HSE06+rVV10": 2.89, "rev-vdW-DF2": 3.21, "RPBE": 2.61}, {"member": "Fe", "r²SCAN+rVV10": 4.08, "HSE06+rVV10": 3.6, "rev-vdW-DF2": 3.97, "RPBE": 3.24}, {"member": "Co", "r²SCAN+rVV10": 3.89, "HSE06+rVV10": 3.46, "rev-vdW-DF2": 3.78, "RPBE": 3.02}, {"member": "Ni", "r²SCAN+rVV10": 4.17, "HSE06+rVV10": 3.45, "rev-vdW-DF2": 4.36, "RPBE": 3.55}, {"member": "Cu", "note": "In r²SCAN+rVV10 a minimum with an atom of the sheet out of its place lies 0.12 eV deeper.", "r²SCAN+rVV10": 3.41, "HSE06+rVV10": 3.17, "rev-vdW-DF2": 2.96, "RPBE": 2.34}, {"member": "Zn", "r²SCAN+rVV10": 1.08, "HSE06+rVV10": 1.23, "rev-vdW-DF2": 0.53, "RPBE": -0.04}, {"member": "Ga", "r²SCAN+rVV10": 2.63, "HSE06+rVV10": 2.83, "rev-vdW-DF2": 2.51, "RPBE": 1.95}, {"member": "Sr", "r²SCAN+rVV10": 4.19, "HSE06+rVV10": 4.16, "rev-vdW-DF2": 3.59, "RPBE": 2.98}, {"member": "Y", "note": "In r²SCAN+rVV10 a minimum with an atom of the sheet out of its place lies 0.47 eV deeper.", "r²SCAN+rVV10": 5.6, "HSE06+rVV10": 5.87, "rev-vdW-DF2": 5.26, "RPBE": 4.47}, {"member": "Zr", "note": "In r²SCAN+rVV10 a minimum with an atom of the sheet out of its place lies 0.47 eV deeper.", "r²SCAN+rVV10": 6.4, "HSE06+rVV10": 6.9, "rev-vdW-DF2": 6.62, "RPBE": 5.67}, {"member": "Nb", "r²SCAN+rVV10": 5.84, "HSE06+rVV10": 6.11, "rev-vdW-DF2": 6.24, "RPBE": 5.12}, {"member": "Mo", "r²SCAN+rVV10": 4.1, "HSE06+rVV10": 4.12, "rev-vdW-DF2": 4.87, "RPBE": 3.66}, {"member": "Ru", "r²SCAN+rVV10": 5.0, "HSE06+rVV10": 4.81, "rev-vdW-DF2": 5.15, "RPBE": 4.13}, {"member": "Rh", "r²SCAN+rVV10": 4.87, "HSE06+rVV10": 4.65, "rev-vdW-DF2": 5.13, "RPBE": 4.07}, {"member": "Ag", "r²SCAN+rVV10": 2.71, "HSE06+rVV10": 2.74, "rev-vdW-DF2": 2.33, "RPBE": 1.56}, {"member": "Cd", "r²SCAN+rVV10": 0.66, "HSE06+rVV10": 0.89, "rev-vdW-DF2": 0.17, "RPBE": -0.51}, {"member": "Sn", "note": "In r²SCAN+rVV10 a minimum with an atom of the sheet out of its place lies 0.2 eV deeper.", "r²SCAN+rVV10": 3.41, "HSE06+rVV10": 3.73, "rev-vdW-DF2": 3.34, "RPBE": 2.5}, {"member": "Sb", "r²SCAN+rVV10": 3.15, "HSE06+rVV10": 3.58, "rev-vdW-DF2": 3.22, "RPBE": 2.25}, {"member": "Cs", "r²SCAN+rVV10": 3.31, "HSE06+rVV10": 3.38, "rev-vdW-DF2": 2.96, "RPBE": 2.46}, {"member": "Hf", "r²SCAN+rVV10": 6.61, "HSE06+rVV10": 6.86, "rev-vdW-DF2": 6.34, "RPBE": 5.44}, {"member": "Ta", "r²SCAN+rVV10": 6.89, "HSE06+rVV10": 7.09, "rev-vdW-DF2": 6.79, "RPBE": 5.78}, {"member": "W", "r²SCAN+rVV10": 5.73, "HSE06+rVV10": 5.89, "rev-vdW-DF2": 6.21, "RPBE": 4.92}, {"member": "Re", "note": "In its deepest minimum the guest has taken the site of one W, which it has pushed 1.8 Å away. That minimum still counts, as that atom keeps at least half of its bonds.", "r²SCAN+rVV10": 5.25, "HSE06+rVV10": 5.07, "rev-vdW-DF2": 5.36, "RPBE": 4.17}, {"member": "Ir", "r²SCAN+rVV10": 5.7, "HSE06+rVV10": 5.63, "rev-vdW-DF2": 5.93, "RPBE": 4.72}, {"member": "Au", "note": "In r²SCAN+rVV10 a minimum with an atom of the sheet out of its place lies 0.12 eV deeper.", "r²SCAN+rVV10": 3.41, "HSE06+rVV10": 3.4, "rev-vdW-DF2": 3.02, "RPBE": 2.07}, {"member": "Pb", "r²SCAN+rVV10": 3.29, "HSE06+rVV10": 3.63, "rev-vdW-DF2": 3.24, "RPBE": 2.36}, {"member": "Bi", "note": "In r²SCAN+rVV10 a minimum with an atom of the sheet out of its place lies 0.27 eV deeper.", "r²SCAN+rVV10": 2.77, "HSE06+rVV10": 3.28, "rev-vdW-DF2": 2.94, "RPBE": 1.93}], "agreement": {"margin": 0.1, "all methods": {"on_each_member's_sign": {"agree": 34, "disagree": 1, "too_close_to_tell": 1}, "on_each_pair's_order": {"agree": 515, "disagree": 49, "too_close_to_tell": 66}}, "HSE06+rVV10 against r²SCAN+rVV10": {"on_each_member's_sign": {"agree": 36, "disagree": 0}, "on_each_pair's_order": {"agree": 555, "disagree": 20, "too_close_to_tell": 55}, "mean_difference": 0.0261, "mean_absolute_difference_as_percent_of_the_mean_size": 5.5, "mean_absolute_difference_in_changes_between_members_as_percent_of_their_mean_size": 19.1}, "rev-vdW-DF2 against r²SCAN+rVV10": {"on_each_member's_sign": {"agree": 36, "disagree": 0}, "on_each_pair's_order": {"agree": 561, "disagree": 17, "too_close_to_tell": 52}, "mean_difference": -0.0689, "mean_absolute_difference_as_percent_of_the_mean_size": 7.1, "mean_absolute_difference_in_changes_between_members_as_percent_of_their_mean_size": 23.4}, "RPBE against r²SCAN+rVV10": {"on_each_member's_sign": {"agree": 34, "disagree": 1, "too_close_to_tell": 1}, "on_each_pair's_order": {"agree": 555, "disagree": 14, "too_close_to_tell": 61}, "mean_difference": -0.86, "mean_absolute_difference_as_percent_of_the_mean_size": 21.5, "mean_absolute_difference_in_changes_between_members_as_percent_of_their_mean_size": 17.5}}}]}